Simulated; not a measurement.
{"formula": "V12CuGe3", "space_group": "Pmmm", "property": "plasma frequency and Fermi velocity", "method": {"name": "r²SCAN", "program": "The DFT code and BoltzTraP2 26.3.1", "known_error": "In our tests on 28 metals, its plasma frequencies missed the measured ones by 13% in the median and were mostly too high, most of all in the magnets Fe and FeSn, at 1.7 and 2.6 times the measured."}, "notes": ["BoltzTraP2 interpolated the bands from 270 irreducible k-points. The sums over the Fermi surface are at 300 K, without spin–orbit coupling, averaged over magnetic domains. The plasma frequency is Drude's, unscreened. All electrons are taken to have one mean free path λ, which isn't calculated. Correlations that make electrons heavier are left out.", "These are the figures of the magnetic order that is given, and can change much with that order.", "The remaining notes are on the crystal's structure and ground state.", "r²SCAN can give a metal moments that are too large, or that the real one lacks, and can choose the wrong order."], "caution": "The crystal's structure or ground state is in some doubt; see the notes after the results.", "structure": {"cell": {"a": 4.746, "b": 4.73, "c": 9.485}, "sites": [["V", "2m", 0, 0.2525, 0], ["V", "2n", 0, 0.2508, 0.5], ["V", "2s", 0.5, 0, 0.1214], ["V", "2s", 0.5, 0, 0.3699], ["V", "4x", 0.2516, 0.5, 0.2513], ["Cu", "1f", 0.5, 0.5, 0], ["Ge", "1h", 0.5, 0.5, 0.5], ["Ge", "2q", 0, 0, 0.2523]], "relaxed_in": "r²SCAN", "starting_structure": "a calculated one from the Alexandria database"}, "values": {"plasma_frequency_eV": 1.87, "rms_fermi_velocity_1e5_m_per_s": 1.3, "resistivity_times_mean_free_path_1e-16_ohm_m2": 19.9, "lowest_plasma_frequency_eV": 1.77, "highest_plasma_frequency_eV": 1.98, "resistivity_times_mean_free_path_along_best_axis_1e-16_ohm_m2": 18.5, "resistivity_times_mean_free_path_along_worst_axis_1e-16_ohm_m2": 22.3}, "ground_state": {"method": "r²SCAN", "program": "dft", "energy_above_hull_meV_per_atom": 24, "magnetic_order": "antiferromagnetic"}, "notes_on_the_results": {"notes": ["The plasma frequency is 1.98 eV along a, 1.86 along b and 1.77 along c, with a root mean square of 1.87. On their own k-mesh, these sums have 1.06 states per eV and atom at the Fermi level.", "The resistivity times λ is 18.5 × 10⁻¹⁶ Ω m² along a, 19.1 along b and 22.3 along c, with a harmonic mean of 19.9.", "The remaining notes are on the crystal's structure and ground state.", "In its magnetic order, a distortion shifts atoms by up to 0.05 Å, which is averaged out in the structure that is given."]}, "run_times": {"this_property": ["r²SCAN single point with band energies, 3 runs (16 atoms, 448 k-points, spin-polarised): from 94 s (bands at 112 k-points) to 2.7 min (bands at 320 k-points) on 16 vCPUs (AMD EPYC), summing to 6.3 min.", "BoltzTraP2, band interpolation and Boltzmann transport, 2 runs (16 atoms, 28 bands): 6 s (112 irreducible k-points) and 6 s (270 irreducible k-points) on 4 vCPUs (AMD EPYC).", "Together these used 1.7 vCPU-hours."]}}